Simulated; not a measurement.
{"film": "amorphous In–Zn oxide (In:Zn = 5:1)", "defect": "one added H", "method": "Plane-wave PAW DFT in VASP 6.6.1, with the potentials In_d, Ga_d_GW, Zn, O and H, at 450 eV, in a periodic amorphous cell of about 72 metal atoms, made self-consistent at the one k-point (¼, ¼, ¼). Each run begins with a rough one in PBEsol, which in a charged cell gives a BRMIX warning, as it starts from neutral atoms. Every run is a single point at a structure that r²SCAN relaxed in our DFT code, in a cell that a learned potential had quenched. A defect's structure is a minimum from a search about one site. It needn't be the lowest there, nor its charge the stable one. The cell has one defect for about 100 O, and a uniform background cancels any charge. Its O are matched to the perfect film's by the least movement, which also names any vacant site, and a distance from the defect is from the nearest of that site and its H. The O K edge is the absorption of X-rays by one O's 1s electron, in the dipole approximation, as the mean of three polarisations. The cell is made self-consistent, without spin, with a whole 1s electron or half of one taken from that O and from the cell, in the meta-GGA r²SCAN or LAK. With that density held, the empty levels are found at four special k-points. A line's energy is its level, plus the cost in total energy of the whole hole in the same functional, plus one constant for each method, which puts crystalline ZnO's highest peak at 537.6 eV, the median of seven published spectra, which span 1.1 eV. Lines are Gaussians, 1 eV wide at half height, and there are no vibrations or excitations of a second electron. Everything is for 528 to 548 eV. The edge is where the cross-section first reaches 0.25 Mb, the mean energy is weighted by it, and a peak is a maximum that stands out by 3% of the highest. An initial-state shift is the depth of r²SCAN's 1s level with no hole, less the mean in the perfect cell. For that, the levels of the half of the atoms that lie furthest from the defect are aligned with the perfect cell's. The O is the hydroxyl's, or at a vacancy the one within 4 Å whose level the vacancy changes most, up or down. It's compared with the O at the same site of the perfect film. A film's spectrum would be the mean over all its O. The initial-state shifts aren't corrected for the charged defect's periodic images or background. In, Ga and Zn count as bonded to O within 2.65, 2.35 and 2.5 Å, and to H within 2.45, 2.2 and 2.25, and H to O within 1.3.", "film's_making": "The film is modelled by 7 cubic, periodic and stoichiometric cells of 174 atoms, with no surface and no hydrogen of their own. A learned potential cooled each from a melt, at 30 K/ps from 1,900 to 700 K, at no pressure. Most compositions were cooled more slowly, but those like this one then tend to crystallise. 1 more of this film's cells was dropped for beginning to crystallise. r²SCAN relaxed the cells to zero pressure, though a cube keeps a shear stress of about 1 GPa, and aged them: it put a vacancy (neutral, and +2) or a proton at each O, or a hydride beside each metal atom, relaxed, undid that and relaxed again, and kept any form that was over 0.04 eV lower with no O–O or metal–metal bond. A wider search can still find lower ones. A sputtered or ALD film isn't made so, and its structure may differ.", "known_errors": "At three sites in r²SCAN with a whole hole, a 3×3×3 mesh in place of the four k-points changed the cross-section by 1% on average, and moved the edge and peaks by at most 0.1 eV, though a faint peak can come or go. No larger cell was tried, and no second code has repeated a spectrum.", "lab_check": "Six measured peaks of crystalline β-Ga₂O₃, In₂O₃ and Mg(OH)₂ were compared with our nearest ones. On the scale that we had fixed beforehand, from the highest peaks of ZnO and MgO, r²SCAN's with a whole hole were 1.0 eV off on average, or 30% of the peaks' spacing, which misses our bar of 15%. That matched different peaks of MgO, so after seeing the spectra we set the scale here on ZnO alone. On it the miss is 0.5 eV (15%) with a whole hole in either functional, which is no fresh test. Half a hole does as well on the oxides, but gives no separate first peak in the hydroxide. The heights weren't checked, and we found no measured spectrum of a film like these or of a defect.", "series": "O K edges: added H atoms in amorphous In–Zn oxide (In:Zn = 5:1)", "cell": {"name": "cell 1, site 137", "atoms_with_no_defect": "In60 Zn12 O102", "side_Å": 13.3, "film's_density_g/cm³": 6.63}, "charge": "+1", "hydrogen_is": "a hydroxyl", "atoms_within_4_Å_of_the_defect_or_described_below,_by_their_numbers_in_this_cell,_xyz_in_Å": "H 174: 0.00 0.00 0.00; O 166: -0.13 0.93 -0.34; O 137: 0.24 -1.68 0.27; In 31: -1.37 0.58 -2.01; O 113: 0.54 0.57 2.52; In 15: -0.42 -1.40 2.22; O 78: -2.42 -0.80 1.09; In 26: 1.97 1.52 -1.28; In 19: -0.25 2.52 1.31; In 39: 2.05 -1.74 -0.94; O 154: 1.70 -0.30 -2.43; O 139: 2.99 0.05 -0.07; O 85: -1.75 -1.48 -2.04; In 50: -1.85 -2.47 -0.16; O 92: 1.80 2.57 0.62; In 27: 2.59 0.75 1.81; O 95: -3.04 1.32 -1.09; In 56: -3.51 0.96 0.83; O 102: -2.31 2.48 1.71; O 110: 0.80 3.03 -2.25", "O": "atom 166", "is": "a hydroxyl's O", "neighbours_(and_how_many_O_each_metal_has)": "In at 2.10 Å (4 O), In at 2.29 Å (6 O), In at 2.38 Å (6 O); H at 1.002 Å", "from_the_defect_Å": 1.0, "in_the_perfect_film": "In at 2.02 Å (4 O), In at 2.12 Å (6 O), In at 2.18 Å (6 O)", "moved_from_there_Å": 0.2, "initial-state_shift_in_r²SCAN_eV": 0.92, "of_which_the_change_from_the_perfect_film_eV": 1.35, "absorption_in_the_perfect_film": {"cross-section_in_Mb_at_every_0.5_eV_from_528_eV": {"r²SCAN, whole hole": "0.00 0.00 0.00 0.01 0.03 0.08 0.21 0.45 0.70 0.86 0.88 0.80 0.64 0.52 0.52 0.57 0.62 0.67 0.68 0.73 0.80 0.75 0.63 0.54 0.49 0.45 0.43 0.39 0.36 0.33 0.29 0.29 0.30 0.30 0.32 0.34 0.34 0.37 0.43 0.44 0.43", "r²SCAN, half a hole": "0.00 0.00 0.01 0.02 0.06 0.12 0.24 0.43 0.66 0.87 0.99 0.95 0.74 0.58 0.59 0.67 0.74 0.75 0.78 0.92 0.99 0.90 0.77 0.69 0.65 0.62 0.56 0.50 0.44 0.37 0.35 0.35 0.33 0.36 0.37 0.36 0.38 0.44 0.47 0.47 0.46", "LAK, whole hole": "0.00 0.00 0.00 0.01 0.03 0.10 0.23 0.46 0.70 0.83 0.85 0.78 0.65 0.56 0.53 0.54 0.59 0.63 0.64 0.69 0.77 0.73 0.60 0.53 0.48 0.44 0.42 0.39 0.35 0.31 0.28 0.29 0.29 0.29 0.32 0.34 0.34 0.37 0.42 0.43 0.42"}, "peaks_in_eV_(and_Mb)": {"r²SCAN, whole hole": "532.8 (0.89), 538.1 (0.80)", "r²SCAN, half a hole": "533.1 (1.00), 537.9 (0.99)", "LAK, whole hole": "532.8 (0.85), 538.1 (0.77)"}, "edge_eV": {"r²SCAN, whole hole": 531.1, "r²SCAN, half a hole": 531.03, "LAK, whole hole": 531.05}, "mean_energy_eV": {"r²SCAN, whole hole": 538.25, "r²SCAN, half a hole": 538.33, "LAK, whole hole": 538.23}}, "absorption_with_the_defect": {"cross-section_in_Mb_at_every_0.5_eV_from_528_eV": {"r²SCAN, whole hole": "0.00 0.00 0.00 0.00 0.00 0.00 0.00 0.01 0.02 0.08 0.22 0.46 0.67 0.73 0.69 0.61 0.53 0.62 0.83 1.01 1.18 1.36 1.48 1.33 1.02 0.77 0.62 0.53 0.46 0.40 0.36 0.32 0.30 0.29 0.28 0.27 0.26 0.25 0.27 0.30 0.32", "r²SCAN, half a hole": "0.00 0.00 0.00 0.00 0.00 0.00 0.01 0.02 0.05 0.11 0.23 0.44 0.66 0.79 0.76 0.59 0.44 0.42 0.51 0.62 0.78 1.03 1.37 1.60 1.54 1.34 1.13 0.95 0.80 0.65 0.52 0.45 0.42 0.38 0.36 0.34 0.31 0.31 0.34 0.35 0.37", "LAK, whole hole": "0.00 0.00 0.00 0.00 0.00 0.00 0.00 0.00 0.02 0.07 0.19 0.41 0.63 0.71 0.69 0.64 0.57 0.66 0.85 1.00 1.15 1.31 1.40 1.30 1.02 0.77 0.62 0.52 0.45 0.40 0.36 0.33 0.30 0.28 0.28 0.27 0.26 0.25 0.26 0.29 0.31"}, "peaks_in_eV_(and_Mb)": {"r²SCAN, whole hole": "534.4 (0.73), 539.0 (1.48)", "r²SCAN, half a hole": "534.7 (0.80), 539.6 (1.61)", "LAK, whole hole": "534.5 (0.71), 539.0 (1.41)"}, "edge_eV": {"r²SCAN, whole hole": 533.07, "r²SCAN, half a hole": 533.05, "LAK, whole hole": 533.16}, "mean_energy_eV": {"r²SCAN, whole hole": 539.18, "r²SCAN, half a hole": 539.76, "LAK, whole hole": 539.2}}, "change_from_the_perfect_film_eV": {"edge": {"r²SCAN, whole hole": 1.97, "r²SCAN, half a hole": 2.02, "LAK, whole hole": 2.11}, "mean energy": {"r²SCAN, whole hole": 0.93, "r²SCAN, half a hole": 1.43, "LAK, whole hole": 0.97}}, "run_times": ["r²SCAN ground state, with core levels and field gradients, in VASP, 2 runs (174 to 175 atoms): 580 to 740 s each on 16 vCPUs (AMD EPYC, Intel Xeon).", "r²SCAN single point with a core hole, and its absorption at that density, in VASP, 2 runs (174 to 175 atoms): 2,181 to 2,823 s each on 16 vCPUs (AMD EPYC).", "r²SCAN single point with half a core hole, and its absorption at that density, in VASP, 2 runs (174 to 175 atoms): 1,311 to 2,278 s each on 16 vCPUs (AMD EPYC).", "LAK single point with a core hole, and its absorption at that density, in VASP, 2 runs (174 to 175 atoms): 2,569 to 3,622 s each on 16 vCPUs (AMD EPYC).", "LAK ground state, with core levels and field gradients, in VASP, 2 runs (174 to 175 atoms): 839 to 945 s each on 16 vCPUs (AMD EPYC)."]}